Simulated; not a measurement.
{"formula": "Rb2Pb(SeO4)2", "space_group": "R-3m", "property": "phonon spectrum", "method": {"name": "harmonic phonons by finite displacements in r²SCAN", "program": "Our DFT code for the forces and phonopy 4.13 for the interpolation, with our own scripts for the force constants and sums", "known_error": "In our tests of r²SCAN, 11 of 136 crystals with a measured structure had an imaginary mode, and in 7 crystals whose lowest mode was at 20i to 73i cm⁻¹, VASP's lay within 9 cm⁻¹ of it."}, "notes": ["The force constants are from frozen waves at 4 distinct wavevectors, on a superlattice that is at least 11 Å across.", "The LO–TO splitting is from Born charges and ε∞ found by perturbation theory in our DFT code with r²SCAN.", "The optical frequencies at Γ are without the shift of the longitudinal modes.", "The zone's boundary is listed only where a wave doubles the cell.", "The dispersion's lines are in the reciprocal axes of the conventional cell, and run from Γ up to the wave that doubles the primitive cell. A point with * is interpolated, which is least sure for the lowest branches, and can make a real mode imaginary. At ζ = 0 the longitudinal modes have their shift for that direction.", "A negative frequency is an imaginary one.", "Wavevectors q are in the reciprocal axes of the conventional cell.", "The vibrations are calculated without spin–orbit coupling, which can shift them with such heavy atoms.", "The remaining notes are on the crystal's structure and ground state.", "The gap in r²SCAN is typically 20 to 30% too narrow, by our tests.", "With spin–orbit coupling a gap in r²SCAN is usually too narrow, so it needn't be nearer the real one than the gap without."], "caution": "Some of these results are doubtful; see the notes after them.", "values": {"has_imaginary_modes": true, "most_imaginary_frequency_cm-1": -29, "most_imaginary_at": "q = (0, 0, 3/2)", "highest_frequency_cm-1": 928, "optical_frequencies_at_gamma_cm-1": [-22, -22, 83, 83, 85, 87, 87, 95, 101, 101, 121, 121, 122, 133, 133, 134, 138, 138, 322, 322, 330, 330, 385, 385, 402, 402, 408, 456, 823, 824, 824, 831, 831, 833, 901, 905], "highest_longitudinal_frequency_at_gamma_cm-1": 928, "frequencies_at_zone_boundary_cm-1": {"q = (0, 0, 3/2)": [-29, -29, 40, 40, 56, 56, 59, 89, 93, 93, 105, 105, 113, 113, 114, 136, 136, 137, 137, 138, 139, 318, 318, 336, 336, 383, 383, 402, 402, 451, 452, 821, 821, 826, 833, 833, 833, 901, 928], "q = (1/2, 0, 1/2)": [-9, 33, 46, 52, 65, 66, 74, 79, 83, 85, 93, 100, 103, 103, 119, 124, 124, 135, 156, 162, 166, 316, 319, 334, 362, 385, 397, 400, 406, 430, 433, 823, 825, 826, 833, 836, 882, 900, 905], "q = (0, 1/2, 1)": [11, 36, 51, 52, 61, 71, 72, 76, 87, 90, 93, 97, 107, 108, 117, 122, 123, 131, 159, 162, 163, 323, 324, 329, 352, 383, 398, 401, 411, 413, 442, 825, 826, 826, 831, 847, 870, 901, 906]}, "dispersion_cm-1": {"(ζ, 0, 0)": {"ζ = 0": [-22, 0, 0, 0, 38, 83, 85, 85, 87, 87, 95, 101, 101, 121, 122, 133, 133, 134, 138, 138, 170, 322, 330, 330, 330, 385, 402, 402, 408, 417, 456, 823, 824, 831, 831, 833, 888, 901, 905], "ζ = 3/4*": [-20, 40, 40, 43, 55, 63, 72, 82, 88, 88, 102, 103, 104, 110, 115, 118, 135, 139, 147, 153, 160, 317, 327, 337, 339, 384, 389, 401, 401, 439, 445, 822, 823, 830, 833, 838, 861, 900, 916], "ζ = 1*": [-28, -28, 31, 31, 50, 64, 64, 88, 93, 93, 104, 104, 113, 115, 115, 129, 136, 136, 136, 139, 148, 318, 318, 335, 335, 384, 384, 402, 402, 449, 454, 822, 822, 826, 833, 833, 833, 901, 928], "ζ = 3/2": [11, 36, 51, 52, 61, 71, 72, 76, 87, 90, 93, 97, 107, 108, 117, 122, 123, 131, 159, 162, 163, 323, 324, 329, 352, 383, 398, 401, 411, 413, 442, 825, 826, 826, 831, 847, 870, 901, 906]}, "(ζ, ζ, 0)": {"ζ = 0": [-22, 0, 0, 0, 38, 83, 85, 85, 87, 87, 95, 101, 101, 121, 122, 133, 133, 134, 138, 138, 170, 322, 330, 330, 330, 385, 402, 402, 408, 417, 456, 823, 824, 831, 831, 833, 888, 901, 905], "ζ = 1/3*": [26, 29, 32, 65, 68, 72, 73, 78, 87, 88, 93, 98, 109, 109, 121, 124, 129, 130, 151, 161, 164, 312, 330, 331, 354, 380, 405, 407, 411, 414, 434, 820, 821, 833, 834, 841, 876, 900, 903], "ζ = 1/2": [11, 36, 51, 52, 61, 71, 72, 76, 87, 90, 93, 97, 107, 108, 117, 122, 123, 131, 159, 162, 163, 323, 324, 329, 352, 383, 398, 401, 411, 413, 442, 825, 826, 826, 831, 847, 870, 901, 906]}, "(0, 0, ζ)": {"ζ = 0": [-22, -22, 0, 0, 0, 83, 83, 87, 87, 95, 95, 101, 101, 121, 121, 133, 133, 134, 138, 138, 161, 322, 322, 330, 330, 385, 385, 402, 402, 446, 456, 824, 824, 826, 831, 831, 833, 901, 928], "ζ = 3/4*": [-26, -26, 23, 23, 40, 70, 70, 88, 93, 93, 103, 103, 109, 116, 116, 130, 136, 136, 137, 139, 153, 319, 319, 334, 334, 384, 384, 402, 402, 448, 455, 822, 822, 826, 832, 832, 833, 901, 928], "ζ = 3/2": [-29, -29, 40, 40, 56, 56, 59, 89, 93, 93, 105, 105, 113, 113, 114, 136, 136, 137, 137, 138, 139, 318, 318, 336, 336, 383, 383, 402, 402, 451, 452, 821, 821, 826, 833, 833, 833, 901, 928]}}, "density_of_states": {"bin_width_cm-1": 50, "percent_of_modes": [8, 20, 18, 6, 0, 0, 9, 6, 10, 0, 0, 0, 0, 0, 0, 0, 13, 3, 4], "percent_imaginary": 1.2}, "mean_frequency_cm-1": null, "zero_point_energy_meV_per_atom": null, "vibrational_entropy_J_per_K_mol_atoms": null, "isochoric_heat_capacity_J_per_K_mol_atoms": null}, "structure": {"cell": {"a": 5.783, "c": 21.987}, "sites": [["Rb", "6c", 0, 0, 0.1988], ["Pb", "3a", 0, 0, 0], ["Se", "6c", 0, 0, 0.3975], ["O", "6c", 0, 0, 0.3232], ["O", "18h", 0.1556, 0.8444, 0.5771]], "relaxed_in": "r²SCAN", "starting_structure": "a calculated one from the Materials Cloud three-dimensional crystals database, as copied in the data set Massive Atomic Diversity"}, "ground_state": {"method": "r²SCAN", "program": "our DFT code", "energy_above_hull_meV_per_atom": 0, "magnetic_order": "none"}, "notes_on_the_results": {"notes": ["There are imaginary modes at 3 of the 4 wavevectors that were calculated. The lowest calculated mode is 29i cm⁻¹ at q = (0, 0, 3/2). It has 58% of its kinetic energy on Pb and 40% on O, and moves the atoms mostly perpendicular to c. O moves furthest. So the crystal would distort at 0 K, unless zero-point motion prevents it. Heat can make such a structure stable, which harmonic phonons can't show.", "The sums over the modes don't count as values, since they need every mode to be real. With every imaginary mode, which is 1.2% of all, taken as a real one of the same size, the sums over the zone give a mean frequency of 323 cm⁻¹, a zero-point energy of 60.0 meV per atom, and at 298 K an entropy of 29.9 and a heat capacity of 19.5 J/(K·mol of atoms). The lowest gap in the spectrum runs from 170 to 312 cm⁻¹."]}, "run_times": {"this_property": ["Our DFT code, r²SCAN single point, 13 runs (13 atoms, 4×4×4 k-mesh): 10 to 24 s each on 4 vCPUs (AMD EPYC), summing to 4.0 min.", "Our DFT code, r²SCAN single point, 32 runs (26 atoms, 32 k-points): 10 to 15 s each on 16 vCPUs (AMD EPYC), summing to 6.5 min.", "Our DFT code, r²SCAN DFPT permittivity and Born charges with their ground state (13 atoms, 50 k-points, further k-points of its own for the field's response): 10 s on 16 vCPUs (AMD EPYC).", "phonopy, phonon spectrum and thermal properties from given force constants (13 atoms): 4 s on 4 vCPUs (AMD EPYC).", "phonopy, phonon density of states from given force constants (13 atoms): 3 s on 4 vCPUs (AMD EPYC).", "phonopy, phonon dispersion from given force constants (13 atoms): 2 s on 4 vCPUs (AMD EPYC).", "Together these used 2.0 vCPU-hours."]}}